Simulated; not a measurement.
{"title": "A matched pair for the selective deposition of Ru: Ru(tmm)(CO)₃, with Si(nPr)(OMe)₃ as the inhibitor, on oxidised Co and on SiO₂", "precursor": "Ru(tmm)(CO)₃ [tricarbonyl(trimethylenemethane)ruthenium]", "inhibitor": "Si(nPr)(OMe)₃ [trimethoxy(propyl)silane]", "co-reactant": "H₂ [hydrogen]", "series": ["Selective deposition: Ru(tmm)(CO)₃ [tricarbonyl(trimethylenemethane)ruthenium], after Si(nPr)(OMe)₃ [trimethoxy(propyl)silane], on two surfaces. The first is each member in turn, and the second is amorphous SiO₂ with 4.1 OH per nm²", "Selective deposition: Ru(tmm)(CO)₃ [tricarbonyl(trimethylenemethane)ruthenium], after each inhibitor, on two surfaces. The first is wurtzite CoO(0001) with 5.7 bridging OH per nm² (a model of cobalt's native oxide), and the second is amorphous SiO₂ with 4.1 OH per nm²"], "method": "Plane-wave PAW DFT, on periodic slabs. Learned potentials quenched any glass and proposed the poses and paths, and r²SCAN+rVV10 refined the lowest, so it gives the structures, bond lengths and charges. The other functionals' energies are single points on those structures, with hybrids only where the slab has a gap. A lower pose or path may exist, and only a few sorts of first reaction were searched. On a layer those were up to three sorts at what is left of the surface, and one attack on the inhibitor.", "known_errors": "Such calculations failed our test of whether they predict a measured selectivity. A kinetic rule, which we fixed beforehand, turned their energies into a call of growth on one surface, on the other, or with no selectivity. It was right for 22 of 50 published cases (44%), where always saying “no selectivity” is right for 25. Of the 25 selective cases it got 6 and had 3 backwards, and it called 9 of the other 25 selective. Where all the functionals agreed it was right for 19 of 38. On 24 further cases it got 11, as does that same guess. This tests the slabs, the energies and that rule together, and says nothing of any one energy's accuracy. The simpler comparisons of rates that are given here weren't tested themselves, and neither they nor the methods' agreement should be read as a forecast of whether or where a film grows. Each surface is one small, ideal patch, which is taken to stay as it is. A rate is that of the most reactive site that was found, however scarce, so a face with few such sites can seem as reactive as one with many. Steps, grain boundaries, dirt, later reactions, the precursor's decomposition in the gas and the growth of nuclei are left out, so a ratio of first steps' rates isn't a film's selectivity. This method's transition states missed our check against measurements: r²SCAN+rVV10 put 18 of 19, mostly of small molecules on silicon and metals, lower against the gas than experiments do, and was off by 0.38 eV on average (76% of their mean size, or 3.7 decades in a rate at 250 °C), and rev-vdW-DF2 by 0.30 eV (59%). A second check judged r²SCAN+rVV10's mean errors by pass marks that we fixed beforehand. Its measurements are mostly of small molecules, and its desorptions mostly of weakly bound ones, near 200 K. The 55 free-energy barriers to desorption from metals were 22% off, mostly too high, which passes, but is no better than guessing one value for all (rev-vdW-DF2 was 30% off, mostly too low, and misses). Without Au and Ag r²SCAN+rVV10's error is 32%, which would miss. The 31 on bare oxides and graphite were 18% off, which passes (rev-vdW-DF2 was 29% off, and misses). The 20 prefactors of desorption were 1.5 decades off, mostly too high, which only just passes, but is no better than guessing one value for all. The 16 free-energy barriers to a first reaction on metals were 26% off, mostly too low, which misses (rev-vdW-DF2 was 26% off, mostly too low, and misses). The 14 free-energy barriers to a layer's decomposition on metals were 51% off, mostly too high, which misses, and is no better than guessing one value for all (rev-vdW-DF2 was 50% off, and misses). The worst was four times too high, in a perfect layer that left its fragments no free site, and 3 more layers gave no value. The 10 chances that a precursor reacts at a collision were 4.2 decades off, too high in 8, which misses, and is no better than guessing one value for all (rev-vdW-DF2 was 4.0 decades off, too high in 8, and misses). About half of those references are our estimates from the dose that saturates a face, whereas the calculation is for its best site. The 12 chances that H₂ or CH₄ reacts at a collision with a metal were 1.6 decades off, too high in 12, which passes (rev-vdW-DF2 was 1.0 decades off, too high in 10, and passes). The 43 full layers' densities were 27% off, which misses. On metals the outcome was right for 42 of 43 molecules that react on heating, and 18 of 27 that leave whole, which misses. Another 5 of its slowest cases hadn't ended. No rate was checked for a precursor of Mo, Ru or Hf, on a native oxide, or for any precursor on a layer. On the cobalt oxide, rev-vdW-DF2 and optB88-vdW nearly close the slab's gap (to 0.1 and 0.2 eV, against 0.9 in r²SCAN+rVV10 and 2.6 in HSE06-D3(BJ)), so their values there deserve less trust. For two layers' loss by heat they put the products 0.4 to 1.1 eV (18 to 36%) below r²SCAN+rVV10's, where HSE06-D3(BJ) put them 0.3 eV above. The SiO₂ slab isn't in its lowest form. The values here count from the slab as it was prepared, unless they say otherwise.", "definitions": "Energies are electronic ones, in eV, with no zero-point term. A binding energy, a top and a reaction energy count from the surface and the molecule apart, and are negative where they lie lower. A reaction's top is its highest saddle, or what stands in for one, and its products may lie higher still. Its barrier is that top above the whole molecule's bound state, as it's given. No barrier was searched between that state and the gas or a path's start, so the desorption barrier is taken as the binding's size. A reaction's values are those of the site where its path was followed, and its product may lie lower at another. A table of the fastest reaction's rates takes each method's own fastest at each temperature. Where an earlier saddle is given, though, it does lie between the gas and the bound state, and the top is the highest after it. But on a layer each reaction's way in from the gas was followed too, and gives the top where it's the harder step. A layer's loss counts from the intact layer, with any co-reactant apart. It's that of one of the better-held molecules, so a weaker one may go sooner, and the last ones later. A method that has no value for it is given r²SCAN+rVV10's in the fates. Those and the uptakes are a freshly dosed layer's, before any co-reactant. A star marks what is bound to the surface, and ·H a molecule or ligand that has taken up a hydrogen.", "rates": {"about": "Rates are by transition-state theory, from each named method's energies on r²SCAN+rVV10's structures, with a value for each temperature. The spread is the range of the methods' logarithms. rev-vdW-DF2 and optB88-vdW are close kin, so their agreement shows little. Gases are ideal, with their translation, rigid rotation, symmetry number and spin. Calculated vibrations are r²SCAN+rVV10's harmonic ones, of the whole molecule and of the surface's light atoms that it engages. A small imaginary one counts as real, and any under 50 cm⁻¹ is raised to that. Vibrations from the clean face are r²SCAN+rVV10's harmonic ones for the same sort of state without the inhibitor, so they leave out any entropy that crowding takes. Estimated vibrations come from a rule of ours, which turns a gas's rigid motions into soft vibrations and is fitted to calculated ones, so their prefactors are only typical ones. On 919 calculated states, most of them outside that fit, it misses the free energy's thermal part by 12% on average (about 13-fold in a rate at 280 °C), and by far more with bulky ligands, so it's shifted to match a like calculated state where there is one. For a bulky precursor that is bonded or reacting on an insulator's layer, that shift instead comes from fits of ours to how tightly its structure is held, made on about 4,000 calculated states. With each face left out in turn, they miss those states' thermal part by 5% on average (about threefold in a rate at 250 °C). They're less sure in the most crowded states, and at a top that is no saddle. Every site is taken to cover 0.2 nm², to match the calculated one, to ignore its neighbours and to trap each molecule that strikes it while it's empty. Desorption follows from that by detailed balance. Where an earlier saddle lies between the gas and the bound molecule, desorption has to cross that too. “At once” marks a constant over kT/h, about 10¹³ s⁻¹, where this theory fails and no spread is given. A reaction's rate is how fast an unreacted site is converted for good, if that were its only reaction. A product can fall back until its by-product leaves, or until a further step uses it up, which is assumed to take a second. Only the time that a site spends unreacted is counted, so a rate can exceed that step's. A layer's group that leaves as a molecule counts as lost only once it's in the gas. The rate includes the wait for a molecule, so it can't exceed the collisions, and methods that all reach that limit may still differ on the barrier. Tunnelling, other conformers and a weakly bound molecule's free gliding are left out, so the spread isn't the whole error. These are single steps on an ideal face, and not rates of growth.", "celsius": [150, 250, 350], "pressures_Pa": {"precursor": 10, "inhibitor": 100, "co-reactant": 100}}, "surfaces": {"oxidised Co": {"is": "wurtzite CoO(0001) with 5.7 bridging OH per nm² (a model of cobalt's native oxide)", "note": "A real native oxide is disordered, has the metal beneath it, and is closer to Co(OH)₂ and rock-salt CoO, whose Co has six bonds. Wurtzite stands in for those because a rock-salt slab had several orbital states within about 0.1 eV, between which repeated runs differed. No Hubbard U is applied to Co.", "slab's_band_edges_from_the_vacuum_eV": {"r²SCAN+rVV10": {"highest_filled": -4.19, "lowest_empty": -3.25}, "HSE06-D3(BJ)": {"highest_filled": -5.26, "lowest_empty": -2.65}}}, "SiO₂": {"is": "amorphous SiO₂ with 4.1 OH per nm²", "note": "This is one patch of 1.5 nm² of one glass, whose sites differ from each other and from other patches'. It has strained small rings, and hollows about 5 Å deep.", "its_form_here": "These are the values of another form of the surface, 0.02 eV below the prepared one in r²SCAN+rVV10, to which it relaxed once a molecule was taken off.", "slab's_band_edges_from_the_vacuum_eV": {"r²SCAN+rVV10": {"highest_filled": -7.92, "lowest_empty": -1.73}, "HSE06-D3(BJ)": {"highest_filled": -8.86, "lowest_empty": -1.55}}}}, "precursor_on_the_clean_surfaces": {"oxidised Co": {"cell": "1.40 nm², 120 atoms before the gas, 1×1 k-points and 540 eV", "whole_molecule": {"held_by": "no bond or hydrogen bond, going by distances", "shortest_distances_Å": {"its H to the face's Co": 2.53}, "bader_charge_of_the_bound_molecule_e": -0.04, "binding_energy_eV": {"r²SCAN+rVV10": -0.68, "rev-vdW-DF2": -0.44, "optB88-vdW": -0.66, "HSE06-D3(BJ)": -0.67, "spread": "0.24 eV (35%)"}, "vibrations": "calculated", "desorption": {"log10_prefactor_per_second_at_250_C": 17.1, "log10_rate_constant_per_second": {"r²SCAN+rVV10": [10.3, 11.6, 12.4], "rev-vdW-DF2": ["at once", "at once", "at once"], "optB88-vdW": [10.5, 11.7, 12.6], "HSE06-D3(BJ)": [10.3, 11.6, 12.5]}}}, "fastest_reaction_by_r²SCAN+rVV10_at_250_C": {"equation": "Ru(tmm)(CO)₃ → C₇H₅O₃Ru* + H*, by C–H scission, and then H₂O leaves to the gas, taking the face's OH with it", "sort": "scission of one of its C–H bonds", "lengths_at_its_top_Å": {"C–H, parting": 1.42, "H–O, forming": 1.23, "C–Co, forming": 2.12}, "barrier_eV": {"r²SCAN+rVV10": 0.91, "rev-vdW-DF2": 0.77, "optB88-vdW": 0.86, "HSE06-D3(BJ)": 0.93, "spread": "0.16 eV (18%)"}, "top_eV": {"r²SCAN+rVV10": 0.23, "rev-vdW-DF2": 0.33, "optB88-vdW": 0.2, "HSE06-D3(BJ)": 0.26, "spread": "0.13 eV (57%)"}, "desorption_barrier_of_the_by_product_eV": {"r²SCAN+rVV10": 1.34, "rev-vdW-DF2": 1.1, "optB88-vdW": 1.15, "HSE06-D3(BJ)": 1.38, "spread": "0.28 eV (21%)"}, "vibrations": "calculated and estimated", "log10_prefactor_per_second_at_250_C": 12.5}, "other_reactions": [{"equation": "O–H* + Ru(tmm)(CO)₃ → O–Ru(CO)₃(tmm·H)*"}, {"equation": "Ru(tmm)(CO)₃ → Ru(tmm)(CO)₂* + CO"}]}, "SiO₂": {"cell": "1.45 nm², 101 atoms before the gas, 1×1 k-points and 540 eV", "whole_molecule": {"held_by": "1 hydrogen bond between its O and the face's H", "shortest_distances_Å": {"its O to the face's H": 2.04}, "bader_charge_of_the_bound_molecule_e": 0.04, "binding_energy_eV": {"r²SCAN+rVV10": -0.86, "rev-vdW-DF2": -0.73, "optB88-vdW": -1.06, "HSE06-D3(BJ)": -0.93, "ωB97M-V": -0.89, "spread": "0.33 eV (38%)"}, "vibrations": "calculated", "desorption": {"log10_prefactor_per_second_at_250_C": 17.6, "log10_rate_constant_per_second": {"r²SCAN+rVV10": [8.8, 10.5, 11.6], "rev-vdW-DF2": [10.3, 11.7, 12.7], "optB88-vdW": [6.3, 8.5, 9.9], "HSE06-D3(BJ)": [7.9, 9.8, 11.0], "ωB97M-V": [8.4, 10.2, 11.4], "spread": [4.0, 3.2, 2.8]}}}, "fastest_reaction_by_r²SCAN+rVV10_at_250_C": {"equation": "O–H* + Ru(tmm)(CO)₃ → O–Ru(CO)₃(tmm·H)*", "doubts": ["Some of these results are doubtful; see the notes after them."], "sort": "addition of the face's O–H to its tmm ligand and its Ru", "lengths_at_its_top_Å": {"O–H, parting": 1.51, "H–C, forming": 1.3, "Ru–O, forming": 3.41}, "bader_charge_of_the_gas's_atoms_at_its_end_e": 0.73, "barrier_eV": {"r²SCAN+rVV10": 1.03, "rev-vdW-DF2": 0.96, "optB88-vdW": 0.96, "HSE06-D3(BJ)": 1.05, "ωB97M-V": 1.02, "spread": "0.09 eV (9%)"}, "top_eV": {"r²SCAN+rVV10": 0.17, "rev-vdW-DF2": 0.24, "optB88-vdW": -0.1, "HSE06-D3(BJ)": 0.12, "ωB97M-V": 0.13, "spread": "0.34 eV (200%)"}, "vibrations": "calculated", "log10_prefactor_per_second_at_250_C": 12.0, "notes_on_the_results": {"doubts": ["By r²SCAN+rVV10 at 250 °C its product mostly falls back, so its rate rests on the assumed further step, and would be higher if that is quicker.", "Its reaction energy is that of a lower form of the product, to which no way was calculated."]}}, "other_reactions": [{"equation": "Ru(tmm)(CO)₃ → Ru(tmm)(CO)₂* + CO", "doubts": ["Some of these results are doubtful; see the notes after them."], "notes_on_the_results": {"doubts": ["Its saddle is very loose, or another motion's."]}}]}}, "inhibitor_on_the_clean_surfaces": {"oxidised Co": {"cell": "1.40 nm², 120 atoms before the gas, 1×1 k-points and 540 eV", "doubts": ["Some of these results are doubtful; see the notes after them."], "whole_molecule": {"held_by": "1 bond between its Si and the face's O, 2 bonds between its O and the face's Co and 2 hydrogen bonds between its O and the face's H", "shortest_distances_Å": {"its Si to the face's O": 1.7, "its O to the face's Co": 2.07, "its O to the face's H": 1.8}, "its_most_stretched_bond": "Si–O, by 13%", "bader_charge_of_the_bound_molecule_e": 0.04, "binding_energy_eV": {"r²SCAN+rVV10": -1.51, "rev-vdW-DF2": -1.17, "optB88-vdW": -1.43, "HSE06-D3(BJ)": -1.45, "spread": "0.34 eV (23%)"}, "vibrations": "calculated"}, "fastest_reaction_by_r²SCAN+rVV10_at_250_C": {"equation": "O–H* + Si(nPr)(OMe)₃ → O–Si(nPr)(OMe)₂* + MeOH", "doubts": ["Some of these results are doubtful; see the notes after them."], "sort": "exchange of its OMe with the face's O–H", "lengths_at_its_top_Å": {"O–H, parting": 0.99, "Si–O, parting": 2.23, "H–O, forming": 2.86, "Si–O, forming": 1.64}, "barrier_eV": {"r²SCAN+rVV10": 0.08, "rev-vdW-DF2": 0.22, "optB88-vdW": 0.13, "HSE06-D3(BJ)": 0.1, "spread": "0.14 eV"}, "top_eV": {"r²SCAN+rVV10": -1.42, "rev-vdW-DF2": -0.95, "optB88-vdW": -1.3, "HSE06-D3(BJ)": -1.35, "spread": "0.47 eV (33%)"}, "reaction_energy_with_the_by_product_in_the_gas_eV": {"r²SCAN+rVV10": -0.9, "rev-vdW-DF2": -0.63, "optB88-vdW": -0.86, "HSE06-D3(BJ)": -0.93, "spread": "0.30 eV (33%)"}, "desorption_barrier_of_the_by_product_eV": {"r²SCAN+rVV10": 0.75, "rev-vdW-DF2": 0.57, "optB88-vdW": 0.67, "HSE06-D3(BJ)": 0.65, "spread": "0.18 eV (24%)"}, "vibrations": "calculated", "log10_prefactor_per_second_at_250_C": 13.1, "notes_on_the_results": {"doubts": ["Its path starts from a form in which a proton has moved. The one way there that DFT traced has a saddle above the rest of its path, at about -1.08 eV in r²SCAN+rVV10. The bound molecule lies behind that too, so it counts in the rate from the gas, but not in the barrier from there. Another way might be lower."]}}, "other_reactions": [{"equation": "Si(nPr)(OMe)₃ → Si(nPr)(OMe)₂* + OMe*", "doubts": ["Some of these results are doubtful; see the notes after them."], "r²SCAN+rVV10": {"reaction_energy_eV": -2.13}, "notes_on_the_results": {"doubts": ["At 250 °C its product mostly falls back.", "Another proposed path, which might be lower, came to nothing in DFT.", "Its reaction energy is that of a lower form of the product, to which no way was calculated."]}}], "notes_on_the_results": {"doubts": ["The face has rearranged under the bound molecule, in that 1 of its Co–O and 1 of its O–H bonds parted. The binding includes that, and no barrier to it was searched for."]}}, "SiO₂": {"cell": "1.45 nm², 101 atoms before the gas, 1×1 k-points and 540 eV", "whole_molecule": {"held_by": "2 hydrogen bonds between its O and the face's H", "shortest_distances_Å": {"its O to the face's H": 1.68}, "bader_charge_of_the_bound_molecule_e": 0.07, "binding_energy_eV": {"r²SCAN+rVV10": -1.42, "rev-vdW-DF2": -1.36, "optB88-vdW": -1.7, "HSE06-D3(BJ)": -1.54, "ωB97M-V": -1.47, "spread": "0.34 eV (24%)"}, "vibrations": "calculated", "desorption": {"log10_prefactor_per_second_at_250_C": 20.5, "log10_rate_constant_per_second": {"r²SCAN+rVV10": [4.8, 7.8, 9.9], "rev-vdW-DF2": [5.6, 8.5, 10.4], "optB88-vdW": [1.5, 5.2, 7.6], "HSE06-D3(BJ)": [3.4, 6.7, 8.9], "ωB97M-V": [4.3, 7.4, 9.5], "spread": [4.1, 3.3, 2.8]}}}, "fastest_reaction_by_r²SCAN+rVV10_at_250_C": {"equation": "O–H* + Si(nPr)(OMe)₃ → O–Si(nPr)(OMe)₂* + MeOH", "sort": "exchange of its OMe with the face's O–H", "lengths_at_its_top_Å": {"O–H, parting": 1.36, "Si–O, parting": 1.78, "H–O, forming": 1.08, "Si–O, forming": 2.09}, "barrier_eV": {"r²SCAN+rVV10": 1.37, "rev-vdW-DF2": 1.32, "optB88-vdW": 1.45, "HSE06-D3(BJ)": 1.47, "ωB97M-V": 1.46, "spread": "0.15 eV (11%)"}, "top_eV": {"r²SCAN+rVV10": -0.06, "rev-vdW-DF2": -0.04, "optB88-vdW": -0.26, "HSE06-D3(BJ)": -0.07, "ωB97M-V": -0.01, "spread": "0.25 eV"}, "reaction_energy_with_the_by_product_in_the_gas_eV": {"r²SCAN+rVV10": -0.9, "rev-vdW-DF2": -0.85, "optB88-vdW": -1.02, "HSE06-D3(BJ)": -1.0, "ωB97M-V": -0.91, "spread": "0.17 eV (19%)"}, "desorption_barrier_of_the_by_product_eV": {"r²SCAN+rVV10": 0.4, "rev-vdW-DF2": 0.32, "optB88-vdW": 0.43, "HSE06-D3(BJ)": 0.33, "ωB97M-V": 0.39, "spread": "0.11 eV (27%)"}, "vibrations": "calculated", "log10_prefactor_per_second_at_250_C": 12.0}}}, "inhibitor_layers": {"oxidised Co": {"form": "a layer of SiC₅H₁₃O₂ from Si(nPr)(OMe)₃, held by Si–O and O–Co bonds, in place of some of the face's H (Si(nPr)(OMe)₃ + H* → SiC₅H₁₃O₂* + CH₄O)", "doubts": ["Some of these results are doubtful; see the notes after them."], "molecules_in_the_cell": 4, "molecules_per_nm2": 2.8, "height_Å": 5.7, "bonds_to_the_face": {"Si–O": {"for_each_molecule": 1.0, "mean_Å": 1.58}, "O–Co": {"for_each_molecule": 1.0, "mean_Å": 2.07}}, "hydrogen_bonds": {"the face's O–H to its O": {"for_each_molecule": 0.8, "mean_Å": 1.89}}, "share_of_the_face_hidden_from_above": 0.98, "widest_opening_from_above_Å": 0.7, "widest_opening_with_one_missing_Å": 3.7, "face's_protons_left_in_the_cell": {"O–H": 4}, "energy_of_adding_the_first_eV": {"r²SCAN+rVV10": -0.99, "rev-vdW-DF2": -0.78, "optB88-vdW": -1.0, "HSE06-D3(BJ)": -1.06, "spread": "0.28 eV (28%)"}, "loss_by_heat": {"equation": "C₅H₁₃O₂Si* + H* → C₃H₈ + C₂H₆O₂Si*", "doubts": ["Some of these results are doubtful; see the notes after them."], "top_eV": {"rev-vdW-DF2": 1.74, "optB88-vdW": 1.82, "HSE06-D3(BJ)": 1.91}, "vibrations": "calculated", "notes_on_the_results": {"doubts": ["A stretch of its way has no located saddle, and a higher one may lie there."]}}, "loss_by_H₂": {"equation": "C₅H₁₃O₃Si* + H₂ → C₅H₁₄O₃Si + H*", "top_eV": {"r²SCAN+rVV10": 0.76, "rev-vdW-DF2": 0.71, "optB88-vdW": 0.77, "HSE06-D3(BJ)": 0.79, "spread": "0.08 eV (11%)"}, "note": "In r²SCAN+rVV10 its top is crossed far faster than this, and the rate is set by the escape of what leaves.", "reaction_energy_with_the_by_product_adsorbed_eV": {"r²SCAN+rVV10": 0.75, "rev-vdW-DF2": 0.68, "optB88-vdW": 0.74, "HSE06-D3(BJ)": 0.78, "spread": "0.10 eV (13%)"}, "reaction_energy_with_the_by_product_in_the_gas_eV": {"r²SCAN+rVV10": 2.38, "rev-vdW-DF2": 1.71, "optB88-vdW": 2.22, "HSE06-D3(BJ)": 2.4, "spread": "0.69 eV (29%)"}, "the_same_with_the_product_settled_to_a_lower_form_which_the_rates_do_not_use_eV": {"r²SCAN+rVV10": 2.15, "rev-vdW-DF2": 1.55, "optB88-vdW": 2.08, "HSE06-D3(BJ)": 2.11, "spread": "0.60 eV (28%)"}, "vibrations": "calculated", "notes_on_the_results": {"doubts": ["This is of H₂'s binding. No bound state of the whole molecule was found."]}}, "notes_on_the_results": {"doubts": ["The layer with a hole lies 0.6 eV above the best packing of as many molecules, and one of its face's atoms is 1.6 Å from its place on the clean face. So the hole may be more reactive than a site that was never filled."]}}, "SiO₂": {"form": "a layer of SiC₅H₁₃O₂ from Si(nPr)(OMe)₃, held by Si–O bonds, in place of some of the face's H (Si(nPr)(OMe)₃ + H* → SiC₅H₁₃O₂* + CH₄O)", "molecules_in_the_cell": 4, "molecules_per_nm2": 2.8, "height_Å": 4.7, "bonds_to_the_face": {"Si–O": {"for_each_molecule": 1.0, "mean_Å": 1.64}}, "hydrogen_bonds": {"the face's O–H to its O": {"for_each_molecule": 0.2, "mean_Å": 1.66}}, "share_of_the_face_hidden_from_above": 0.97, "widest_opening_from_above_Å": 0.7, "widest_opening_with_one_missing_Å": 4.2, "face's_protons_left_in_the_cell": {"O–H": 2}, "energy_of_adding_the_first_eV": {"r²SCAN+rVV10": -0.97, "rev-vdW-DF2": -0.94, "optB88-vdW": -1.12, "HSE06-D3(BJ)": -1.1, "ωB97M-V": -1.0, "spread": "0.18 eV (19%)"}, "loss_by_heat": {"equation": "C₅H₁₃O₂Si* + H* → C₃H₈ + C₂H₆O₂Si*", "doubts": ["The step C₅H₁₃O₂Si* + H* → C₃H₈ + C₂H₆O₂Si* uses up a cell's 2 remaining acidic H, so by itself it can take at most 2 of its 4 molecules, and only thins the layer.", "Some of these results are doubtful; see the notes after them."], "top_eV": {"r²SCAN+rVV10": 2.6, "rev-vdW-DF2": 2.54, "optB88-vdW": 2.65, "HSE06-D3(BJ)": 2.67, "ωB97M-V": 2.79, "spread": "0.25 eV (10%)"}, "vibrations": "calculated", "notes_on_the_results": {"doubts": ["A stretch of its way has no located saddle, and a higher one may lie there.", "The step C₅H₁₃O₃Si* + H* → C₅H₁₄O₃Si uses up a cell's 2 remaining acidic H, so by itself it can take at most 2 of its 4 molecules, and only thins the layer.", "The layer is crowded, in that its weakest molecule gains 0.3 eV less than a lone one in r²SCAN+rVV10. Any one molecule's loss can relieve that, so a fast loss may only thin the layer."]}}, "loss_by_H₂": {"equation": "C₅H₁₃O₂Si* + H₂ → C₅H₁₄O₂Si + H*", "doubts": ["Some of these results are doubtful; see the notes after them."], "top_eV": {"r²SCAN+rVV10": 2.55, "optB88-vdW": 2.57, "HSE06-D3(BJ)": 2.55, "ωB97M-V": 2.64}, "reaction_energy_with_the_by_product_in_the_gas_eV": {"r²SCAN+rVV10": 2.1, "rev-vdW-DF2": 1.87, "optB88-vdW": 2.33, "HSE06-D3(BJ)": 1.99, "ωB97M-V": 2.19, "spread": "0.46 eV (22%)"}, "vibrations": "calculated", "notes_on_the_results": {"doubts": ["This is of H₂'s binding. No bound state of the whole molecule was found.", "The layer is crowded, in that its weakest molecule gains 0.3 eV less than a lone one in r²SCAN+rVV10. Any one molecule's loss can relieve that, so a fast loss may only thin the layer."]}}, "notes_on_the_results": {"doubts": ["By r²SCAN+rVV10 this form wouldn't be taken up in 100 s at 100 Pa and then stay for a second, between 100 and 300 °C, so the layer may not form."]}}}, "precursor_on_a_full_layer": {"oxidised Co": {"cell": "1.40 nm², with 200 atoms in the slab and its layer, 1×1 k-points and a cutoff of 540 eV", "whole_molecule": {"held_by": "no bond or hydrogen bond, going by distances", "shortest_distances_Å": {"its H to an inhibitor's H": 2.29}, "height_of_its_Ru_above_the_undisturbed_layer's_highest_heavy_atom_Å": 2.0, "bader_charge_of_the_bound_molecule_e": -0.01, "binding_energy_eV": {"r²SCAN+rVV10": -0.48, "rev-vdW-DF2": -0.47, "optB88-vdW": -0.71, "HSE06-D3(BJ)": -0.51, "spread": "0.24 eV (50%)"}, "vibrations": "estimated", "desorption": {"log10_rate_constant_per_second": {"r²SCAN+rVV10": ["at once", "at once", "at once"], "rev-vdW-DF2": ["at once", "at once", "at once"], "optB88-vdW": [10.4, 11.8, 12.7], "HSE06-D3(BJ)": [12.8, "at once", "at once"]}}}, "log10_rate_of_the_fastest_reaction_per_site_per_second": {"r²SCAN+rVV10": [-20.2, -16.6, -14.1], "rev-vdW-DF2": [-21.7, -17.7, -15.0], "optB88-vdW": [-17.1, -14.0, -11.9], "HSE06-D3(BJ)": [-21.8, -17.8, -15.1], "spread": [4.7, 3.8, 3.2]}}, "SiO₂": {"note": "These take the layer as given, though r²SCAN+rVV10 doesn't show it to stay at 150 or 250 or 350 °C.", "cell": "1.45 nm², with 181 atoms in the slab and its layer, 1×1 k-points and a cutoff of 540 eV", "whole_molecule": {"held_by": "no bond or hydrogen bond, going by distances", "shortest_distances_Å": {"its H to an inhibitor's O": 2.31}, "height_of_its_Ru_above_the_undisturbed_layer's_highest_heavy_atom_Å": 2.4, "bader_charge_of_the_bound_molecule_e": -0.01, "binding_energy_eV": {"r²SCAN+rVV10": -0.45, "rev-vdW-DF2": -0.4, "optB88-vdW": -0.62, "HSE06-D3(BJ)": -0.46, "ωB97M-V": -0.5, "spread": "0.22 eV (49%)"}, "vibrations": "estimated", "desorption": {"log10_rate_constant_per_second": {"r²SCAN+rVV10": ["at once", "at once", "at once"], "rev-vdW-DF2": ["at once", "at once", "at once"], "optB88-vdW": [11.5, 12.7, "at once"], "HSE06-D3(BJ)": ["at once", "at once", "at once"], "ωB97M-V": [12.9, "at once", "at once"]}}}, "fastest_reaction_by_r²SCAN+rVV10_at_250_C": {"equation": "[C₅H₁₃O₂Si]* + Ru(tmm)(CO)₃ → [C₅H₁₃O₂Si]Ru(tmm)(CO)₂* + CO, where the inhibitor's group is in square brackets", "doubts": ["Some of these results are doubtful; see the notes after them."], "sort": "an attack at a lone pair of the inhibitor's O", "lengths_at_its_top_Å": {"Ru–C, parting": 2.89, "Ru–O, forming": 2.84}, "barrier_eV": {"r²SCAN+rVV10": 1.73, "rev-vdW-DF2": 1.77, "optB88-vdW": 1.65, "HSE06-D3(BJ)": 1.81, "ωB97M-V": 1.56, "spread": "0.25 eV (14%)"}, "reaction_energy_with_the_by_product_in_the_gas_eV": {"r²SCAN+rVV10": 1.23, "rev-vdW-DF2": 1.31, "optB88-vdW": 1.04, "HSE06-D3(BJ)": 1.27, "ωB97M-V": 0.89, "spread": "0.42 eV (34%)"}, "desorption_barrier_of_the_by_product_eV": {"r²SCAN+rVV10": 0.12, "rev-vdW-DF2": 0.07, "optB88-vdW": 0.14, "HSE06-D3(BJ)": 0.09, "ωB97M-V": 0.12, "spread": "0.07 eV (58%)"}, "vibrations": "estimated", "log10_prefactor_per_second_at_250_C": 13.0, "notes_on_the_results": {"doubts": ["Its saddle wasn't followed down to the reactants and the products."]}}, "log10_rate_of_the_fastest_reaction_per_site_per_second": {"r²SCAN+rVV10": [-16.6, -13.6, -11.5], "rev-vdW-DF2": [-17.6, -14.4, -12.2], "optB88-vdW": [-13.6, -11.2, -9.5], "HSE06-D3(BJ)": [-17.5, -14.3, -12.1], "ωB97M-V": [-13.9, -11.4, -9.6], "spread": [4.0, 3.2, 2.7]}}}, "precursor_on_a_layer_with_one_molecule_missing": {"oxidised Co": {"cell": "1.40 nm², with 180 atoms in the slab and its layer, 1×1 k-points and a cutoff of 540 eV", "not_searched": ["The products of addition of the face's O–H to its tmm ligand and its Ru didn't keep their bonds as DFT relaxed them."], "whole_molecule": {"held_by": "no bond or hydrogen bond, going by distances", "shortest_distances_Å": {"its O to the face's Co": 2.84}, "height_of_its_Ru_above_the_undisturbed_layer's_highest_heavy_atom_Å": -1.5, "bader_charge_of_the_bound_molecule_e": -0.03, "binding_energy_eV": {"r²SCAN+rVV10": -0.83, "rev-vdW-DF2": -0.57, "optB88-vdW": -0.94, "HSE06-D3(BJ)": -0.74, "spread": "0.37 eV (45%)"}, "vibrations": "estimated", "desorption": {"log10_prefactor_per_second_at_250_C": 17.6, "log10_rate_constant_per_second": {"r²SCAN+rVV10": [9.0, 10.7, 11.8], "rev-vdW-DF2": [12.0, "at once", "at once"], "optB88-vdW": [7.7, 9.6, 10.8], "HSE06-D3(BJ)": [10.0, 11.5, 12.4], "spread": [4.3, null, null]}}}, "log10_rate_of_the_fastest_reaction_per_site_per_second": {"r²SCAN+rVV10": [-13.3, -11.1, -9.1], "rev-vdW-DF2": [-12.0, -9.1, -7.2], "optB88-vdW": [-9.7, -7.3, -5.6], "HSE06-D3(BJ)": [-16.1, -12.5, -10.0], "spread": [6.4, 5.2]}, "other_reactions": [{"equation": "Ru(tmm)(CO)₃ → C₇H₅O₃Ru* + H*, by C–H scission, and then H₂O leaves to the gas", "doubts": ["Some of these results are doubtful; see the notes after them."], "r²SCAN+rVV10": {"reaction_energy_with_the_by_product_in_the_gas_eV": 1.52}, "notes_on_the_results": {"doubts": ["Its saddle wasn't followed down to the reactants and the products.", "The search met a form of the layer that lies 0.60 eV below the one that it was given, and its energies count from that.", "Other bonds changed too, or an inhibitor was pushed up, and the energies include that."]}}, {"equation": "[C₅H₁₃O₂Si]* + Ru(tmm)(CO)₃ → [C₅H₁₃O₂Si]Ru(tmm)(CO)₂* + CO, where the inhibitor's group is in square brackets", "doubts": ["Some of these results are doubtful; see the notes after them."], "r²SCAN+rVV10": {"reaction_energy_with_the_by_product_in_the_gas_eV": 0.98}, "notes_on_the_results": {"doubts": ["Its saddle wasn't followed down to the reactants and the products.", "The search met a form of the layer that lies 0.60 eV below the one that it was given, and its energies count from that."]}}], "notes_on_the_results": {"doubts": ["The search met a form of the layer that lies 0.60 eV below the one that it was given, and its energies count from that."]}}, "SiO₂": {"note": "These take the layer as given, though r²SCAN+rVV10 doesn't show it to stay at 150 or 250 or 350 °C.", "cell": "1.45 nm², with 161 atoms in the slab and its layer, 1×1 k-points and a cutoff of 540 eV", "whole_molecule": {"held_by": "no bond or hydrogen bond, going by distances", "shortest_distances_Å": {"its H to the face's O": 2.3}, "height_of_its_Ru_above_the_undisturbed_layer's_highest_heavy_atom_Å": -0.2, "bader_charge_of_the_bound_molecule_e": -0.01, "binding_energy_eV": {"r²SCAN+rVV10": -0.84, "rev-vdW-DF2": -0.77, "optB88-vdW": -1.09, "HSE06-D3(BJ)": -0.84, "ωB97M-V": -0.88, "spread": "0.32 eV (38%)"}, "vibrations": "estimated", "desorption": {"log10_prefactor_per_second_at_250_C": 17.6, "log10_rate_constant_per_second": {"r²SCAN+rVV10": [8.9, 10.6, 11.7], "rev-vdW-DF2": [9.7, 11.2, 12.2], "optB88-vdW": [6.0, 8.2, 9.7], "HSE06-D3(BJ)": [8.8, 10.5, 11.6], "ωB97M-V": [8.4, 10.2, 11.4], "spread": [3.7, 3.0]}}}, "log10_rate_of_the_fastest_reaction_per_site_per_second": {"r²SCAN+rVV10": [-11.2, -11.5, -9.8], "rev-vdW-DF2": [-13.8, -13.3, -11.3], "optB88-vdW": [-8.3, -9.0, -7.7], "HSE06-D3(BJ)": [-12.9, -12.6, -10.7], "ωB97M-V": [-10.4, -9.3, -8.0], "spread": [5.5, 4.3, 3.6]}, "other_reactions": [{"equation": "O–H* + Ru(tmm)(CO)₃ → O–Ru(CO)₃(tmm·H)*", "doubts": ["Some of these results are doubtful; see the notes after them."], "r²SCAN+rVV10": {"reaction_energy_eV": -0.36}, "notes_on_the_results": {"doubts": ["At 250 °C its product mostly falls back.", "Its saddle wasn't followed down to the reactants and the products."]}}, {"equation": "[C₅H₁₃O₂Si]* + Ru(tmm)(CO)₃ → [C₅H₁₃O₂Si]Ru(tmm)(CO)₂* + CO, where the inhibitor's group is in square brackets", "doubts": ["Some of these results are doubtful; see the notes after them."], "r²SCAN+rVV10": {"reaction_energy_with_the_by_product_in_the_gas_eV": 1.01}, "notes_on_the_results": {"doubts": ["Its saddle wasn't followed down to the reactants and the products."]}}]}}, "comparison": {"about": "These are calculated steps on ideal slabs, and no forecast of whether or where a film grows, even where the methods agree. A rule that we built on such steps called 22 of 50 published cases of selective deposition rightly (44%), where always saying “no selectivity” gets 25. What follows comes from the same states as the rates above. The precursor's uptake is how often an empty site gains it for at least a second. Where the bound molecule stays that long, every collision is assumed to count, less any that a calculated saddle before that state turns back. Otherwise it's the collisions times the chance of its likeliest reaction that leaves its central atom there. It has a range where a product can fall back or carry that atom off, or where the whole molecule, if it ignored its neighbours, would fill most sites but leaves within a second, as the further step that uses that state up takes a second or no time. Where r²SCAN+rVV10 has a by-product leave within that second, its calculated exit is the further step, and gives no range. By our own criterion the inhibitor stays where a lone molecule takes the layer's form within 100 s at 100 Pa, and then can't return to the gas within a second. A form that loses an H to a metal, or an acidic one to a bare metallic nitride's N or a metal's adsorbed O (whose hop to the metal is assumed), stays instead unless it's over 0.2 eV uphill in free energy, with that H adsorbed or gone as H₂ at 0.1 Pa, and always where we lack the H's energy. The layer is then taken to be complete, unless heat removes one of its molecules, or takes one over the top of a scission on a metal (other than a β hydrogen's), within a second, which may only thin it, and the precursor then has no rate. Nor has it where a form that wouldn't last crosses such a top, or loses one of two fragments other than H, sooner than it returns to the gas. Otherwise, where no form stays the surface is taken to be clean, though a few molecules may still break there, and where only another form does, whose layer wasn't calculated, the precursor has no rate. A layer is full by our own cut-off on what a further molecule gains, and a missing molecule's site is as it was before the inhibitor came. Further bonds, cross-links and reactions of a molecule's leftover ligands are left out, and only a few sorts of loss were searched. A form that has given off a by-product is assumed not to return, though on a hydroxylated oxide it might, by taking a neighbouring OH's proton.", "the_inhibitor's_fate": {"oxidised Co": {"r²SCAN+rVV10": ["stays", "stays", "stays"], "rev-vdW-DF2": ["stays", "stays", "thins or decomposes"], "optB88-vdW": ["stays", "stays", "stays"], "HSE06-D3(BJ)": ["stays", "stays", "stays"]}, "SiO₂": {"r²SCAN+rVV10": ["reacts too slowly to stay", "reacts too slowly to stay", "reacts too slowly to stay"], "rev-vdW-DF2": ["reacts too slowly to stay", "reacts too slowly to stay", "reacts too slowly to stay"], "optB88-vdW": ["reacts too slowly to stay", "stays", "stays"], "HSE06-D3(BJ)": ["reacts too slowly to stay", "reacts too slowly to stay", "reacts too slowly to stay"], "ωB97M-V": ["reacts too slowly to stay", "reacts too slowly to stay", "reacts too slowly to stay"]}}, "log10_of_the_precursor's_uptake_on_oxidised Co_over_that_on_SiO₂": {"without the inhibitor": {"r²SCAN+rVV10": ["-4.0 to -0.3", "-3.5 to 0.7", "-2.9 to 2.7"], "rev-vdW-DF2": ["-3.5 to -2.3", "-2.0 to -0.3", "-1.0 to 2.5"], "optB88-vdW": ["-6.5 to -3.0", "-4.4 to -0.6", "-3.0 to 1.7"], "HSE06-D3(BJ)": ["-7.6 to -2.9", "-5.3 to -0.7", "-3.7 to 1.7"], "spread": [4.1, 3.3, 2.7]}}, "at_250_C": {"without the inhibitor": "By r²SCAN+rVV10, on oxidised Co the precursor is taken up by reacting (Ru(tmm)(CO)₃ → C₇H₅O₃Ru* + H*, by C–H scission, and then H₂O leaves to the gas, taking the face's OH with it), at about 10^-7 s⁻¹, or at about 10^-3 s⁻¹ if the product of another path (O–H* + Ru(tmm)(CO)₃ → O–Ru(CO)₃(tmm·H)*), which can fall back, is used up at once. On oxidised Co part of that reaction's way has no calculated top, so the rate may be too high. On oxidised Co that reaction may have an easier way than the one that is given, so the rate may be too low. On SiO₂ the precursor is taken up by reacting (O–H* + Ru(tmm)(CO)₃ → O–Ru(CO)₃(tmm·H)*), at about 10^-4 s⁻¹. Its calculated uptake is left undecided between the two by all 4 methods."}}, "run_times": {"about": "Measured hours of all the calculations that this pair draws on, most of which other records share. A card is a GPU.", "programs": ["dft", "dft", "PET-MAD-S 1.6.0", "PET-OMat-S 1.0.0", "simple-dftd3 1.7"], "r²SCAN+rVV10": {"core_hours": 3397.37, "card_hours": 1.89}, "rev-vdW-DF2": {"core_hours": 159.43}, "optB88-vdW": {"core_hours": 167.44}, "HSE06-D3(BJ)": {"core_hours": 857.11, "card_hours": 0.48}, "ωB97M-V": {"core_hours": 17.34, "card_hours": 0.55}, "searches, and other runs": {"core_hours": 1110.99, "card_hours": 0.48}}}